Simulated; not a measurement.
{"formula": "LiSr2AtO6", "space_group": "C2/m", "property": "electric field gradients and quadrupole couplings", "method": {"name": "r²SCAN", "program": "dft", "known_error": "In our tests on 74 crystals, 83 quadrupole couplings of various elements lay typically 10% from the measured ones, and within 25% four times in five, though small ones can be far off."}, "notes": ["The gradients are for atoms at rest. Vzz is the tensor's principal value of largest size. A coupling is the size of eQVzz/h, for the isotope's tabulated quadrupole moment Q (Stone, IAEA, INDC(NDS)-0833, 2021). A site's number counts its element's sites in the structure's order.", "Spin–orbit coupling is left out, which can move the gradients at and beside At. In our tests it moved some heavy elements' by next to nothing, and Bi's in Bi₂Se₃ by over half.", "We haven't compared a gradient at At with measurement, so the known error doesn't cover it.", "The remaining notes are on the crystal's structure and ground state.", "Nearly all the compounds of At from which the hull is built are copies of like elements' compounds, so a missing competing phase is likelier than usual.", "Spin–orbit coupling, left out unless a result names it, is strong in At. In our r²SCAN tests it raised four astatides' formation energies by 0.2 eV per At atom, lowered KAtF₄'s by as much, and narrowed the astatides' gaps by up to 0.9 eV.", "The gap in r²SCAN is typically 20 to 30% too narrow, by our tests."], "structure": {"cell": {"a": 9.92, "b": 5.703, "c": 5.793, "beta": 125.48}, "sites": [["Li", "2a", 0, 0, 0], ["Sr", "4i", 0.2507, 0, 0.7451], ["At", "2d", 0, 0.5, 0.5], ["O", "4i", 0.2597, 0, 0.1898], ["O", "8j", 0.0379, 0.2558, 0.2993]], "relaxed_in": "r²SCAN", "starting_structure": "a guess, made by putting other elements into another crystal's structure, with its cell estimated from like compounds, by learned potentials and a fit to DFT's volumes"}, "values": {"sites": {"Li": {"Vzz_1e21_V_per_m2": 0.02, "asymmetry": 0.59, "Vzz_axis": "along b", "isotope": "7Li", "quadrupole_coupling_size_MHz": 0.019, "highest_NQR_line_MHz": 0.01}, "Sr": {"Vzz_1e21_V_per_m2": -3.63, "asymmetry": 0.53, "isotope": "87Sr", "quadrupole_coupling_size_MHz": 26.7, "highest_NQR_line_MHz": 4.35}, "At": {"Vzz_1e21_V_per_m2": 1.0, "asymmetry": 0.48}, "O1": {"Vzz_1e21_V_per_m2": 13.5, "asymmetry": 0.09, "isotope": "17O", "quadrupole_coupling_size_MHz": 8.33, "highest_NQR_line_MHz": 2.49}, "O2": {"Vzz_1e21_V_per_m2": 13.2, "asymmetry": 0.03, "isotope": "17O", "quadrupole_coupling_size_MHz": 8.16, "highest_NQR_line_MHz": 2.45}}}, "ground_state": {"method": "r²SCAN", "program": "dft", "energy_above_hull_meV_per_atom": 0, "magnetic_order": "none"}, "notes_on_the_results": {"notes": ["The remaining notes are on the crystal's structure and ground state.", "The crystal's relaxation began in space group P-1 with 10 atoms in the primitive cell, and ended within 0.03 Å of the higher symmetry of space group C2/m."]}, "run_times": {"this_property": ["r²SCAN single point with electric field gradients (10 atoms, 7×7×7 k-mesh): 10 s on 16 vCPUs (Intel Xeon)."]}}